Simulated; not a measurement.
{"formula": "TbPaMoO6", "space_group": "P4_2nm", "property": "effective masses", "method": {"name": "r²SCAN without spin–orbit coupling or phonons, as the bare bands' conductivity masses, averaged over each edge's carriers at 300 K", "program": "Our DFT code and BoltzTraP2 26.3.1"}, "notes": ["A carrier's mass is the harmonic mean over directions.", "The distance to the next band is the least at one k-point, among the states within 0.1 eV of the edge.", "The masses are averaged over magnetic domains.", "A density-of-states mass is that of one band with both spins which would hold as many carriers.", "Real 4f levels, which are left out, can lie within the gap, and then take the place of a band edge.", "The moments are held in their order, which a real crystal may have lost at 300 K. Another order, even of nearly the same energy, can halve or double a heavy mass.", "In reality an actinide's 5f bands are much changed by spin–orbit coupling and by correlation, which are left out, so the figures for any edge that is made of them are only a rough guide.", "The remaining notes are on the crystal's structure and ground state.", "Few compounds of Pa have been made, so a missing competing phase is likelier than usual.", "Tb is calculated as trivalent, with its 4f electrons held in the core, so their moment and levels are left out. Its PAW file is pslibrary's, regenerated with an added f projector that was set by agreement with VASP.", "Tb's filled 4f level can really lie above the anions' bands, and narrow the gap greatly.", "The ground state's values with spin–orbit coupling are our DFT code's without it, plus the changes that VASP finds in r²SCAN, since our DFT code can't add it with our PAW files that hold 4f electrons in the core.", "r²SCAN can choose the wrong magnetic order, or give one to a crystal that really has none."], "caution": "Some of these results are doubtful; see the notes after them.", "values": {"electron_mass_mₑ": 11, "electron_masses_by_direction_mₑ": {"in the ab plane": 14, "along c": 8.1}, "electron_density_of_states_mass_mₑ": 5.9, "effective_density_of_conduction_states_at_300_K_per_cm3": 3.6e+20, "conduction_bottom_at": "R", "distance_to_the_next_conduction_band_of_its_spin_eV": 0.0, "distance_to_the_conduction_bottom_of_the_other_spin_eV": 0.74, "hole_mass_mₑ": 12, "hole_masses_by_direction_mₑ": {"in the ab plane": 12, "along c": 10}, "hole_density_of_states_mass_mₑ": 5.6, "effective_density_of_valence_states_at_300_K_per_cm3": 3.3e+20, "valence_top_at": "A", "distance_to_the_next_valence_band_of_its_spin_eV": 0.0, "distance_to_the_valence_top_of_the_other_spin_eV": 2.3}, "structure": {"cell": {"a": 4.969, "c": 10.195}, "sites": [["Tb", "2a", 0, 0, 0], ["Pa", "2a", 0, 0, 0.335], ["Mo", "2a", 0, 0, 0.6677], ["O", "4c", 0.1816, 0.1816, 0.5109], ["O", "4c", 0.1928, 0.1928, 0.8226], ["O", "4c", 0.2115, 0.2115, 0.1752]], "relaxed_in": "r²SCAN", "starting_structure": "a calculated one from the Alexandria database"}, "ground_state": {"method": "r²SCAN", "program": "our DFT code", "energy_above_hull_meV_per_atom": 204, "magnetic_order_without_4f_moments": "ferromagnetic", "kind_of_order_is_decided_in_this_method": false}, "notes_on_the_results": {"notes": ["The gap of these bands, 0.46 eV, is well under HSE06's, 1.76, but HSE06 can overstate the gaps of such compounds, so either may be the nearer.", "The real crystal may be a metal, without these band edges.", "The remaining notes are on the crystal's structure and ground state.", "The magnetic order is undecided, since an order that lay near or below parallel spins in rougher runs has no final run on this structure.", "A distortion to a lower symmetry strains the crystal by up to 0.6% and shifts atoms by up to 0.05 Å, which is averaged out in the structure that is given.", "The ground state's band edges weren't searched for again with spin–orbit coupling, so its gap with that may be too wide.", "Without a U, the gap in r²SCAN of a compound with moments on an open d shell can be several times too narrow."], "on_the_method": {"known_error": "We have no test on magnets or on bands as narrow as its electrons' and holes', whose masses depend strongly on the functional, and whose real carriers often hop as small polarons."}}, "run_times": {"this_property": ["Our DFT code, r²SCAN single point with band energies, 5 runs (18 atoms, 168 k-points, spin-polarised): from 44 s (bands at 60 k-points) to 2.0 min (bands at 320 k-points) on 16 vCPUs (Intel Xeon), summing to 6.8 min.", "BoltzTraP2, band interpolation and Boltzmann transport (18 atoms, 6 bands, 455 irreducible k-points): 6 s on 4 vCPUs (Intel Xeon).", "Together these used 1.8 vCPU-hours."]}}